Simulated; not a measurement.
{"material": "amorphous Ta₀.₆Al₀.₄O₂.₁ on SiGe", "family": "amorphous insulators on silicon, germanium and other cubic channels", "design": {"channel": "SiGe", "host": "Ta", "guest": "Al", "share": 0.4, "nitrogen": 0}, "what": "one cell of amorphous Ta₀.₆Al₀.₄O₂.₁", "formula": "Al14Ta20O71", "method": "Quenched from the melt with the learned potential PET-MAD, which also gave the vibrations, and relaxed with its cell in r²SCAN (our DFT code). The gap with vibrations is from one snapshot, so its difference from the gap at rest is noisy. A gap is at Γ. It passes over one filled level for every 20 anions, and up to as many empty ones that are spread over fewer than ten atoms. The optical permittivity is from r²SCAN in VASP.", "check_against_measurements": {"summary": "This method failed its check, against internal photoemission from one group on 12 channels and photoemission from seven groups on silicon. Between channels, a change in the insulator's conduction edge over the channel's valence edge was 0.68 eV off (root mean square), where 0.5 was allowed and predicting no change gives 0.70. A change of insulator was 0.69 eV off for electrons, against 0.64, and 0.87 for holes, against 0.92. Without silica, both were about twice as far off as predicting no change. Against internal photoemission, the conduction edges of insulators other than silica lay 0.5 eV too low on silicon, on average, and 0.5 eV too high on germanium. Barriers for holes were 0.7 eV too high on average, and Al₂O₃'s and HfO₂'s on silicon 0.9 to 2.3 eV too high. Nine of the alloy channels weren't compared, SiGe among them. The channel's gap, which the barrier for electrons subtracts, is unchecked, as are the density, the permittivity and the bonds.", "properties": {}}, "caveats": ["By our own rule, a cell is partly crystallised if its cations' strongest Bragg peak is over half a perfect crystal's. Glassy ones have 0.15 to 0.4 of it, and some lie between.", "The hybrid's gaps of these glasses can miss those of real films by about 2 eV either way. Silica's is 9.9 eV against a measured 8.9 (Afanas'ev and Stesmans, 2000)."], "quench_ps": 13.8, "partly_crystallised": false, "density_g_cm3": 5.338, "optical_permittivity_zz": 3.161, "gap_ev": {"r2scan": 3.979, "hse06": 5.099, "dielectric_dependent_pbe0": 6.511, "dielectric_dependent_pbe0_with_vibrations": 6.519}, "cations": {"Al": {"anions_around": 4.0, "median_bond_angstrom": 1.768}, "Ta": {"anions_around": 5.25, "median_bond_angstrom": 1.922}}, "largest_force_left_ev_angstrom": 0.055, "structure_from_learned_potential": {"lattice_angstrom": [[11.613, 0.0, 0.0], [0.0, 11.613, 0.0], [0.0, 0.0, 11.613]], "sites_fractional": [["O", 0.0586, 0.1636, 0.9221], ["Al", 0.6409, 0.1361, 0.7155], ["Ta", 0.0097, 0.0535, 0.0222], ["O", 0.5197, 0.718, 0.58], ["Al", 0.9702, 0.8549, 0.5184], ["O", 0.4624, 0.0781, 0.2376], ["O", 0.3273, 0.8418, 0.0593], ["Al", 0.5148, 0.6227, 0.6995], ["O", 0.9704, 0.7013, 0.8542], ["O", 0.3558, 0.3789, 0.5161], ["Ta", 0.0665, 0.4891, 0.5517], ["O", 0.2339, 0.2675, 0.7745], ["O", 0.2798, 0.2543, 0.2955], ["Ta", 0.8224, 0.5923, 0.4767], ["O", 0.4999, 0.2244, 0.4044], ["O", 0.6783, 0.9896, 0.2328], ["O", 0.5313, 0.8341, 0.9787], ["O", 0.6642, 0.4916, 0.1185], ["O", 0.9417, 0.7722, 0.0961], ["Ta", 0.3929, 0.3648, 0.3616], ["O", 0.6181, 0.7043, 0.1954], ["O", 0.7395, 0.5082, 0.5946], ["Ta", 0.8531, 0.3174, 0.3502], ["O", 0.4262, 0.2499, 0.9463], ["O", 0.8257, 0.8316, 0.2869], ["O", 0.5329, 0.4687, 0.682], ["O", 0.6276, 0.8824, 0.4517], ["O", 0.167, 0.9493, 0.5241], ["O", 0.721, 0.4504, 0.8567], ["O", 0.1394, 0.3544, 0.5861], ["O", 0.2128, 0.6541, 0.9747], ["Ta", 0.8744, 0.7955, 0.9402], ["Ta", 0.466, 0.7436, 0.1081], ["Ta", 0.5684, 0.1962, 0.236], ["O", 0.3033, 0.0971, 0.0858], ["O", 0.7745, 0.0676, 0.718], ["O", 0.9195, 0.9907, 0.5498], ["O", 0.9544, 0.9379, 0.9198], ["Ta", 0.6542, 0.5689, 0.9553], ["O", 0.7216, 0.2381, 0.2846], ["Ta", 0.2184, 0.2134, 0.1516], ["O", 0.8873, 0.2075, 0.4635], ["O", 0.1736, 0.0318, 0.7597], ["O", 0.2163, 0.3189, 0.0343], ["O", 0.9356, 0.443, 0.4639], ["O", 0.5533, 0.0706, 0.6098], ["Ta", 0.8763, 0.1313, 0.6097], ["Al", 0.0173, 0.6792, 0.7156], ["O", 0.4911, 0.8515, 0.2471], ["O", 0.8712, 0.0947, 0.0866], ["Ta", 0.243, 0.6325, 0.3115], ["Al", 0.1175, 0.1694, 0.7828], ["O", 0.3259, 0.1623, 0.5813], ["O", 0.4829, 0.3215, 0.2043], ["Ta", 0.5108, 0.8782, 0.58], ["Ta", 0.6336, 0.8999, 0.8762], ["O", 0.1449, 0.5771, 0.4495], ["Al", 0.5579, 0.1927, 0.933], ["O", 0.9113, 0.6144, 0.3201], ["O", 0.2605, 0.9487, 0.2751], ["Ta", 0.2019, 0.9027, 0.6774], ["Ta", 0.6402, 0.5461, 0.2686], ["O", 0.091, 0.1137, 0.1606], ["O", 0.9624, 0.3151, 0.2475], ["O", 0.3575, 0.8835, 0.648], ["Ta", 0.6639, 0.8414, 0.3032], ["Al", 0.1897, 0.8821, 0.3944], ["O", 0.5022, 0.6127, 0.0207], ["O", 0.0409, 0.8419, 0.3756], ["Al", 0.4493, 0.1238, 0.5131], ["O", 0.2839, 0.4746, 0.3062], ["O", 0.3108, 0.4601, 0.8618], ["Ta", 0.2541, 0.6009, 0.8277], ["Al", 0.2035, 0.804, 0.9682], ["O", 0.5763, 0.8786, 0.725], ["Al", 0.7322, 0.0425, 0.1011], ["Al", 0.2746, 0.2924, 0.6195], ["Al", 0.2552, 0.9609, 0.1232], ["O", 0.1215, 0.6862, 0.2243], ["O", 0.5917, 0.059, 0.8606], ["O", 0.2777, 0.7592, 0.4053], ["O", 0.6273, 0.1571, 0.0717], ["Al", 0.3036, 0.3169, 0.9065], ["O", 0.5109, 0.4904, 0.3416], ["O", 0.7402, 0.9244, 0.0072], ["Ta", 0.9627, 0.7462, 0.254], ["O", 0.7658, 0.6705, 0.994], ["O", 0.8651, 0.7445, 0.5093], ["O", 0.1358, 0.5766, 0.7108], ["O", 0.9448, 0.5831, 0.6229], ["Al", 0.411, 0.9616, 0.31], ["O", 0.1989, 0.7998, 0.8155], ["O", 0.9989, 0.1869, 0.6921], ["O", 0.7541, 0.4615, 0.3519], ["O", 0.0554, 0.8039, 0.6389], ["O", 0.3799, 0.6589, 0.7557], ["O", 0.6051, 0.6426, 0.8203], ["O", 0.1323, 0.9222, 0.0423], ["Ta", 0.674, 0.3991, 0.7064], ["O", 0.4249, 0.98, 0.4561], ["O", 0.6101, 0.2613, 0.8024], ["O", 0.6934, 0.663, 0.3876], ["O", 0.7675, 0.8216, 0.8198], ["O", 0.3624, 0.661, 0.2027], ["O", 0.729, 0.2622, 0.6275]]}, "structure_after_r2scan": {"lattice_angstrom": [[12.057, -0.02, 0.095], [-0.02, 12.052, 0.135], [0.095, 0.135, 10.989]], "sites_fractional": [["O", 0.0679, 0.1444, 0.9296], ["Al", 0.6573, 0.1866, 0.6716], ["Ta", 0.0151, 0.0377, 0.0348], ["O", 0.5042, 0.7146, 0.5742], ["Al", 0.9743, 0.8444, 0.5113], ["O", 0.4682, 0.0882, 0.2322], ["O", 0.323, 0.8286, 0.044], ["Al", 0.5025, 0.6259, 0.7039], ["O", 0.9533, 0.7101, 0.8425], ["O", 0.345, 0.3756, 0.5158], ["Ta", 0.0599, 0.4793, 0.5598], ["O", 0.2448, 0.2471, 0.7754], ["O", 0.2875, 0.2555, 0.2884], ["Ta", 0.8298, 0.5957, 0.4827], ["O", 0.4877, 0.232, 0.4037], ["O", 0.6826, 0.9851, 0.24], ["O", 0.5342, 0.8437, 0.9837], ["O", 0.6642, 0.5091, 0.1275], ["O", 0.945, 0.7686, 0.0858], ["Ta", 0.3899, 0.3703, 0.3538], ["O", 0.6071, 0.7075, 0.2064], ["O", 0.7411, 0.5353, 0.6152], ["Ta", 0.831, 0.3256, 0.3695], ["O", 0.4418, 0.2503, 0.9409], ["O", 0.8231, 0.8218, 0.2773], ["O", 0.5235, 0.4814, 0.6815], ["O", 0.6279, 0.8754, 0.4583], ["O", 0.1762, 0.948, 0.5201], ["O", 0.7062, 0.4664, 0.8703], ["O", 0.1324, 0.3493, 0.5963], ["O", 0.2071, 0.6379, 0.9863], ["Ta", 0.8656, 0.8066, 0.928], ["Ta", 0.463, 0.7497, 0.1118], ["Ta", 0.5663, 0.2079, 0.2406], ["O", 0.3075, 0.0767, 0.0719], ["O", 0.7841, 0.1165, 0.6914], ["O", 0.9231, 0.9728, 0.5405], ["O", 0.9571, 0.9385, 0.9185], ["Ta", 0.6514, 0.5876, 0.9605], ["O", 0.7064, 0.2414, 0.312], ["Ta", 0.2309, 0.1893, 0.1499], ["O", 0.9007, 0.2101, 0.4681], ["O", 0.1922, 0.0084, 0.7777], ["O", 0.2236, 0.2939, 0.0292], ["O", 0.9254, 0.44, 0.4794], ["O", 0.5526, 0.111, 0.6126], ["Ta", 0.912, 0.1128, 0.5991], ["Al", 0.0309, 0.6786, 0.7163], ["O", 0.4951, 0.8605, 0.2454], ["O", 0.8805, 0.079, 0.1014], ["Ta", 0.2331, 0.6276, 0.3098], ["Al", 0.1408, 0.1434, 0.7898], ["O", 0.3109, 0.1577, 0.5647], ["O", 0.4899, 0.3306, 0.1964], ["Ta", 0.5025, 0.8673, 0.5768], ["Ta", 0.6338, 0.9156, 0.8778], ["O", 0.1374, 0.5555, 0.4437], ["Al", 0.5722, 0.1976, 0.9302], ["O", 0.9112, 0.6106, 0.3158], ["O", 0.2756, 0.9392, 0.2726], ["Ta", 0.2039, 0.8902, 0.6781], ["Ta", 0.6355, 0.554, 0.2852], ["O", 0.1024, 0.1017, 0.1735], ["O", 0.9153, 0.334, 0.2423], ["O", 0.3532, 0.8677, 0.6518], ["Ta", 0.6671, 0.8386, 0.3019], ["Al", 0.1899, 0.874, 0.3883], ["O", 0.5005, 0.6229, 0.0263], ["O", 0.0439, 0.8439, 0.3627], ["Al", 0.4429, 0.1289, 0.5176], ["O", 0.2888, 0.4782, 0.2931], ["O", 0.3039, 0.4451, 0.8612], ["Ta", 0.2496, 0.5833, 0.8351], ["Al", 0.1934, 0.7837, 0.9755], ["O", 0.5691, 0.8909, 0.7195], ["Al", 0.7383, 0.0467, 0.1057], ["Al", 0.2636, 0.2826, 0.6111], ["Al", 0.2609, 0.9453, 0.1116], ["O", 0.1168, 0.6823, 0.2196], ["O", 0.5986, 0.0632, 0.8739], ["O", 0.2535, 0.7454, 0.4163], ["O", 0.6436, 0.1648, 0.0769], ["Al", 0.3168, 0.3041, 0.9021], ["O", 0.5075, 0.491, 0.3513], ["O", 0.7423, 0.9302, 0.0096], ["Ta", 0.9601, 0.7435, 0.2505], ["O", 0.7571, 0.6921, 0.9914], ["O", 0.8721, 0.744, 0.5031], ["O", 0.1318, 0.5662, 0.7164], ["O", 0.9528, 0.5891, 0.6222], ["Al", 0.4198, 0.9704, 0.3046], ["O", 0.1803, 0.7757, 0.8142], ["O", 0.0346, 0.1514, 0.6851], ["O", 0.7459, 0.4692, 0.3702], ["O", 0.0653, 0.796, 0.6257], ["O", 0.371, 0.6498, 0.766], ["O", 0.599, 0.6547, 0.8155], ["O", 0.1319, 0.9062, 0.0513], ["Ta", 0.6615, 0.4228, 0.7073], ["O", 0.435, 0.9849, 0.4604], ["O", 0.6328, 0.2715, 0.802], ["O", 0.6994, 0.6655, 0.397], ["O", 0.7657, 0.8481, 0.804], ["O", 0.3581, 0.6754, 0.2136], ["O", 0.6973, 0.3138, 0.5905]]}, "run_times": ["r²SCAN and HSE06 on the channel's crystal in our DFT code (8 atoms): 40 s on 16 vCPUs (AMD EPYC).", "melt, quench and vibrations of the glass with PET-MAD, 6 runs (105 atoms): 1,544 to 1,998 s each on 4 vCPUs (AMD EPYC, Intel Xeon).", "r²SCAN relaxation of the glass in our DFT code, 6 runs (105 atoms): 143 to 488 s each on 16 vCPUs (AMD EPYC).", "levels of the glass in our DFT code, once with HSE06 and twice with dielectric-dependent PBE0, 6 runs (105 atoms): 181 to 343 s each on 16 vCPUs (AMD EPYC).", "melt and quench of the insulator on the channel with PET-MAD, 10 runs (228 atoms): 685 to 3,094 s each on 16 vCPUs (AMD EPYC, Intel Xeon).", "r²SCAN relaxation of the stack in our DFT code, 10 runs (228 atoms): 155 to 822 s each on 16 vCPUs (AMD EPYC, Intel Xeon)."]}